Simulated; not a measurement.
{"formula": "CdTe", "space_group": "P6_3mc", "property": "point defect", "of": {"defect": "Te vacancy"}, "method": {"name": "DD-RSH-CAM supercell at one k-point, with the atoms held where r²SCAN+rVV10 left them after a search in PBEsol, and corrected for its size", "program": "VASP 6.6.1, with our DFT code for the band gap and the permittivities, and pydefect 0.10.1 for the correction", "known_error": "Seven anion vacancies' levels were 0.2 eV from measured ones on average."}, "notes": ["Charges from +2 to 0 were calculated, in a supercell of 48 atoms whose images lie 11.9 Å apart. There, at one mean-value k-point, away from Γ, VASP relaxed seven defect structures with PBEsol, and then, with r²SCAN+rVV10, the best at each charge that the defect held. A relaxation stops, often at its first step in the second functional, once it is predicted to gain under 4 meV more in the first or 8 meV in the second, and that gain is counted. One that runs out of steps may have up to 50 meV left. The size correction (after Kumagai and Oba) uses a static permittivity of 10.0 to 10.4 by axis.", "VASP then ran DD-RSH-CAM on four of the defect's structures and on the perfect cell, with the atoms held. Those are the states that were stable in r²SCAN or might become so, and the hybrid hasn't tested any other charge. The valence-band top is the perfect cell's highest level, moved by r²SCAN's step from its k-point to the true top, and the gap of 2.0 eV is DD-RSH-CAM's by our DFT code. These values leave out spin–orbit coupling, which narrows the ground state's gap by 0.26 eV. DD-RSH-CAM's share of exact exchange falls from 100% at short range to 14% at long range, which is the inverse of the crystal's electronic permittivity, and is half way between at 0.4 Å.", "Only the nearest neighbours are listed, so longer bonds may be left out.", "The remaining notes are on the crystal's structure and ground state.", "The gap in r²SCAN+rVV10 is typically 20 to 30% too narrow, by our tests.", "With spin–orbit coupling a gap in r²SCAN+rVV10 is usually too narrow, so it needn't be nearer the real one than the gap without."], "caution": "Some of these results are doubtful; see the notes after them.", "structure": {"cell": {"a": 4.605, "c": 7.55}, "sites": [["Cd", "2b", "1/3", "2/3", 0], ["Te", "2b", "1/3", "2/3", 0.3742]], "relaxed_in": "r²SCAN+rVV10", "starting_structure": "a calculated one from the Materials Project"}, "values": {"host_band_gap_eV": 2.03, "stable_charges": null, "transition_levels": [{"charges": "+2/0", "above_valence_band_eV": 1.11, "below_conduction_band_eV": 0.91}]}, "ground_state": {"method": "r²SCAN+rVV10", "program": "our DFT code", "energy_above_hull_meV_per_atom": 0, "magnetic_order": "none"}, "notes_on_the_results": {"notes": ["The study in r²SCAN has these doubts. A separate search, for the crystal's doping limits, found this defect lower, with a formation energy at the valence-band top of 4.76 eV at a charge of −2. So which charges are stable isn't settled, nor is any level or energy that this undercuts. The hybrid ran only on its structures, so a level beside a charge of −2 isn't settled here either.", "As the Fermi level rises through the gap, the defect's charge seems to go from +2 to 0. (+2/0) lies 1.11 eV above the valence-band top and 0.91 eV below the conduction-band bottom. It takes more than one electron at once (negative U), and there the charge +1 lies 0.48 eV higher. No negative state was found to be stable in the gap.", "Counting from the valence-band top, the study from r²SCAN+rVV10's energies, in HSE06's gap of 1.6 eV, has (+2/0) at 0.75 eV. That puts (+2/0) 0.86 eV below HSE06's conduction-band bottom.", "At a charge of +2, its 4 nearest Cd (at first 2.82 Å away) move about 0.7 Å outwards. At a charge of 0, one Cd atom nearby moves 1.0 Å towards the site, and then has 1 Cd at 2.80 Å and 3 Te at 2.96 to 3.20 Å, while 3 other Cd atoms move 0.5 to 0.9 Å.", "No run was made at a negative charge, since the search stops where PBEsol shows no level of the defect's own for more electrons, so such a state isn't ruled out.", "Another form of this crystal is 3 meV per atom lower, so this one may be unstable to a distortion that this supercell can't hold."]}, "run_times": {"this_property": ["Our DFT code, r²SCAN DFPT permittivity and Born charges with their ground state (4 atoms, 196 k-points, 600-point k-mesh for the density and further k-points of its own for the field's response): 92 s on 4 vCPUs (AMD EPYC).", "Our DFT code, RPA@r²SCAN dielectric matrix at one q-point with its ground state (4 atoms, 4 k-points, 1,244 empty bands, 150 eV screening cutoff): 8 s on 16 vCPUs (AMD EPYC).", "Our DFT code, DD-RSH-CAM single point (4 atoms, 144 k-points): 27 s on 16 vCPUs (AMD EPYC).", "Our DFT code, r²SCAN single point, 2 runs (4 atoms): 6 s (75 k-points) and 7 s (320 k-points) on 4 vCPUs (AMD EPYC).", "Our DFT code, r²SCAN single point with band energies, 3 runs (4 atoms): from 6 s (75 k-points, bands at 3 k-points) to 10 s (75 k-points, bands at 60 k-points) on 4 vCPUs, summing to 22 s.", "Our DFT code, HSE06 single point (4 atoms, 144 k-points): 20 s on 16 vCPUs (AMD EPYC).", "Our DFT code, r²SCAN DFPT Γ-point phonons, permittivity and Born charges with their ground state (4 atoms, 196 k-points, 600-point k-mesh for the density and further k-points of its own for the field's response): 91 s on 4 vCPUs (AMD EPYC).", "pydefect, finite-size charge corrections, 12 runs: 2 to 4 s each on 4 vCPUs, summing to 35 s.", "Its runs, timed or not, include those on the perfect crystal, and the semilocal search for the defect's structures."]}}